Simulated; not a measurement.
{"formula": "La2Rh3IrAs4", "space_group": "P-4m2", "property": "Bader charges", "method": {"name": "r²SCAN, with Bader's analysis of the density", "program": "our DFT code", "known_error": "In our tests on over 100 crystals, our DFT code's and VASP's mean charges of an element differed by 0.01 e in the median, and by about 0.3 e at most, in perchlorates, where our DFT code's match a calculation with all the electrons."}, "notes": ["Sites are numbered by element in the order of the structure's list, and are given only where an element's atoms differ by 0.05 e or more.", "A Bader charge is not an oxidation state: in a salt it's usually smaller, and in an alloy it also counts how the atoms share the space.", "Our own script averages the atoms' charges, and gives any maximum of the density on a bond between two like atoms of a non-metal or metalloid to those atoms.", "Electrons between the atoms, as in an electride, count as an atom's unless the density has a maximum there.", "The values leave out spin–orbit coupling."], "caution": "The crystal's structure or ground state is in some doubt; see the notes after the results.", "structure": {"cell": {"a": 4.33, "c": 9.918}, "sites": [["La", "2g", 0, 0.5, 0.2554], ["Rh", "1a", 0, 0, 0], ["Rh", "2g", 0, 0.5, 0.6163], ["Ir", "1b", 0.5, 0.5, 0], ["As", "1c", 0.5, 0.5, 0.5], ["As", "1d", 0, 0, 0.5], ["As", "2g", 0, 0.5, 0.8646]], "relaxed_in": "r²SCAN", "starting_structure": "a calculated one from the Alexandria database"}, "values": {"mean_charges_e": {"La": 1.59, "Rh": -0.49, "Ir": -0.68, "As": -0.26}, "charges_of_unlike_sites_e": {"Rh1": -0.33, "Rh2": -0.57, "As1": -0.23, "As2": -0.24, "As3": -0.28}, "mean_basin_volumes_Å3": {"La": 20.5, "Rh": 18.1, "Ir": 21.0, "As": 17.4}}, "ground_state": {"method": "r²SCAN", "program": "our DFT code", "energy_above_hull_meV_per_atom": 18, "magnetic_order": "ferromagnetic", "kind_of_order_is_decided_in_this_method": false}, "notes_on_the_results": {"notes": ["The remaining notes are on the crystal's structure and ground state.", "The magnetic order is undecided, since the lowest states are too close to rank with confidence. DFT often gives a metal weak moments that the real one lacks, so this one's may not be real."]}, "run_times": {"this_property": ["Our DFT code, r²SCAN single point with Bader charges (10 atoms, 512 k-points, spin-polarised): 45 s on 16 vCPUs (AMD EPYC)."]}}